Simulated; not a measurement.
{"formula": "RbYHgS3", "space_group": "Cmcm", "property": "refractive index and optical absorption", "method": {"name": "r²SCAN+rVV10 by independent particles, moved to HSE06's gap, without excitons, local fields, phonons or spin–orbit coupling", "program": "dft", "known_error": "In our tests on 54 crystals with direct gaps over 1.2 eV, it missed the refractive index measured below the gap by 3% on average, while Abbe numbers were about a quarter too high, and absorption near the edge was often only half the measured."}, "notes": ["If p, d or f levels of Hg form a band edge, spin–orbit coupling mixes them, which can shrink the spread between polarisations.", "The onsets share the error of HSE06's gap. In our tests on 150 semiconductors to which it gave 1 to 4 eV, HSE06 missed the measured gap by 0.3 eV on average, and was up to about 1 eV too narrow in ionic ones.", "The remaining notes are on the crystal's structure and ground state.", "The gap in r²SCAN+rVV10 is typically 20 to 30% too narrow, by our tests."], "values": {"refractive_index_at_long_wavelengths": 2.28, "electronic_permittivity": 5.19, "refractive_index_at_589_nm": 2.41, "refractive_index_at_589_nm_by_polarisation": {"along a": 2.39, "along b": 2.29, "along c": 2.53}, "birefringence_at_long_wavelengths": 0.201, "birefringence_at_589_nm": 0.244, "abbe_number": 13, "onset_of_direct_absorption_at_1_per_μm_eV": 3.01, "onset_above_band_gap_eV": 0.05, "onset_of_direct_absorption_at_10_per_μm_eV": 3.87, "direct_absorption_at_589_nm_per_μm": 0, "efficiency_of_an_ideal_solar_cell_0.5_μm_thick_by_direct_absorption_percent": 4.4}, "structure": {"cell": {"a": 4.095, "b": 14.645, "c": 10.637}, "sites": [["Rb", "4c", 0, 0.2633, 0.25], ["Y", "4a", 0, 0, 0], ["Hg", "4c", 0, 0.5557, 0.25], ["S", "4c", 0, 0.9412, 0.25], ["S", "8f", 0, 0.3748, 0.5398]], "relaxed_in": "r²SCAN+rVV10", "starting_structure": "a calculated one from the Open Quantum Materials Database"}, "ground_state": {"method": "r²SCAN+rVV10", "program": "dft", "energy_above_hull_meV_per_atom": 33, "magnetic_order": "none"}, "notes_on_the_results": {"notes": ["Every transition is moved up by 0.63 eV, which makes the least direct gap 2.96 eV, as in HSE06. That is also its band gap.", "The transition across r²SCAN+rVV10's least direct gap, at Γ, is allowed: its Kane energy 2|p|²/m is 2.86 eV, as a mean over polarisations (4.8 along a, 3.8 along b and 0.00 along c). That is summed over the 2 transitions within about 0.03 eV of the lowest. Another strong transition lies only 0.13 eV higher, and isn't counted.", "Some polarisation reaches 1 per μm at 2.98 eV, and at 3.11 eV all of them do, a spread of 0.13 eV. By axis, it is first reached at 2.98 eV along a, 3.00 eV along b and 3.11 eV along c.", "Up to 10 eV, the mean ε₂, smoothed by 0.1 eV, has peaks of 8.3 at 4.8 eV and 7.0 at 6.4 eV.", "Sunlight (AM1.5G) offers 2.1 mA/cm² above the band gap of 2.96 eV, of which a film 500 nm thick on a mirror, with no reflection at its front, absorbs 1.8. With only the radiative loss of a perfect absorber with that gap, a film's efficiency would be 4.4%."]}, "run_times": {"this_property": ["HSE06 single point with band energies (12 atoms, 48 k-points, bands at 1 k-point): 30 s on 16 vCPUs (Intel Xeon).", "r²SCAN+rVV10 single point with independent-particle optics (12 atoms, 81 k-points, 126 bands, k·p interpolation between the k-points): 2.3 min on 4 vCPUs (Intel Xeon).", "r²SCAN+rVV10 single point with independent-particle optics (12 atoms, 81 k-points, 1 k-point for the optics, 32 empty bands): 48 s on 4 vCPUs (Intel Xeon).", "Together these used 20 vCPU-minutes."]}}